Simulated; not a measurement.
{"formula": "BaCa3Ni", "space_group": "Pmn2_1", "property": "electric field gradients and quadrupole couplings", "method": {"name": "r²SCAN+rVV10", "program": "our DFT code", "known_error": "In our tests on 74 crystals, 83 quadrupole couplings of various elements lay typically 10% from the measured ones, and within 25% four times in five, though small ones can be far off."}, "notes": ["The gradients are for atoms at rest. Vzz is the tensor's principal value of largest size. A coupling is the size of eQVzz/h, for the isotope's tabulated quadrupole moment Q (Stone, IAEA, INDC(NDS)-0833, 2021). A site's number counts its element's sites in the structure's order.", "The gradient at Ni is less sure than the known error says. In our repeats of gradients over 0.3 × 10²¹ V/m² that passed our other checks, our DFT code's and VASP's sizes differed by over a quarter at 17 of 48 sites of Ni and 12 of 44 of Ir, against 4% of all others."], "caution": "Some of these results are doubtful; see the notes after them.", "values": {"sites": {"Ba": {"Vzz_1e21_V_per_m2": 1.84, "asymmetry": 0.07, "Vzz_axis": "at 64° to its shortest bond (to Ni)", "isotope": "137Ba", "quadrupole_coupling_size_MHz": 10.5, "highest_NQR_line_MHz": 5.25}, "Ca1": {"Vzz_1e21_V_per_m2": -1.61, "asymmetry": 0.16, "isotope": "43Ca", "quadrupole_coupling_size_MHz": 1.59, "highest_NQR_line_MHz": 0.339}, "Ca2": {"Vzz_1e21_V_per_m2": -3.06, "asymmetry": 0.12, "isotope": "43Ca", "quadrupole_coupling_size_MHz": 3.02, "highest_NQR_line_MHz": 0.647}, "Ni": {"Vzz_1e21_V_per_m2": 3.61, "asymmetry": 0.14, "isotope": "61Ni", "quadrupole_coupling_size_MHz": 14.1, "highest_NQR_line_MHz": 7.1}}}, "structure": {"cell": {"a": 8.114, "b": 7.021, "c": 6.677}, "sites": [["Ba", "2a", 0, 0.167, 0], ["Ca", "2a", 0, 0.8128, 0.4873], ["Ca", "4b", 0.2492, 0.3453, 0.4916], ["Ni", "2a", 0, 0.5062, 0.2436]], "relaxed_in": "r²SCAN+rVV10", "starting_structure": "a calculated one from the Alexandria database"}, "ground_state": {"method": "r²SCAN+rVV10", "program": "our DFT code", "energy_above_hull_meV_per_atom": 54, "magnetic_order": "none"}, "notes_on_the_results": {"notes": ["Among the atoms of Ba, Vzz lies along 2 different directions.", "At Ca1, Ca2 and Ni, a coarser mesh of k-points may change the gradient by up to a quarter, or by 0.04 × 10²¹ V/m² where it is small."]}, "run_times": {"this_property": ["Our DFT code, r²SCAN+rVV10 single point with electric field gradients, 2 runs (10 atoms): 31 s (504 k-points) and 41 s (960 k-points) on 16 vCPUs (AMD EPYC)."]}}